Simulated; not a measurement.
{"formula": "VOI2Br", "space_group": "C2/m", "property": "magnetic ground state among collinear orders", "method": {"name": "r²SCAN+rVV10", "program": "dft", "known_error": "On oxides and halides that come out as metals without a U in our tests, it told rightly whether a magnet has a net moment or is an antiferromagnet in 25 of 44, and gave moments to 32 of 38 that have no magnetic order. Its competing phases and elements may have used any of our builds. Put on one zero, their energies agreed within 0.13 meV per atom in nine of ten, but about one magnetic run in fifty ended in another state."}, "notes": ["The moments are spins alone, and a site's is that within a sphere whose radius is about 0.4 of its atom's shortest bond.", "A label such as I1 counts that element's sites, in the structure's order.", "The values with spin–orbit coupling rest on a further run, with no atom moved and the spins started along c. All the others leave it out.", "The polarisation is averaged over about 0.1 eV.", "Moments that are too large can reverse the polarisation's sign, as they do in iron.", "In our tests, without rVV10, r²SCAN made most magnetic metals' net moments too large, a few by over half. A weak moment can be several times too large, and even a large one may not be real.", "Without a U, r²SCAN+rVV10 can turn an insulating oxide or halide with moments into a metal."], "caution": "Some of these results are doubtful; see the notes after them.", "values": {"magnetic_order": "ferromagnetic", "kind_of_order_is_decided_in_this_method": true, "net_moment_μB_per_formula_unit": 0.38, "magnetisation_T": 0.033, "site_moments_μB": {"V": 0.52, "O": -0.07, "I1": -0.1, "I2": -0.06, "Br": -0.05}, "spin_polarisation_at_fermi_level_percent": 64, "with_spin_orbit": {"sizes_of_spin_moments_μB": {"V": 0.56}, "net_spin_moment_μB_per_formula_unit": 0.33}, "without_it_on_the_same_k_points": {"sizes_of_spin_moments_μB": {"V": 0.52}, "net_spin_moment_μB_per_formula_unit": 0.25}, "list_of_orders": [{"order": "parallel spins", "energy_meV_per_magnetic_atom": 0}, {"order": "spins opposed in none of the V–V pairs at 3.54 Å, all at 4.41 Å and none at 7.18 Å", "energy_meV_per_magnetic_atom": 2.8}, {"order": "spins opposed in none of the V–V pairs at 3.54 Å, none at 4.41 Å and all at 7.18 Å", "energy_meV_per_magnetic_atom": 4.3}, {"order": "spins opposed in none of the V–V pairs at 3.54 Å, all at 4.41 Å and all at 7.18 Å", "energy_meV_per_magnetic_atom": 4.7}, {"order": "spins opposed in all of the V–V pairs at 3.54 Å, none at 4.41 Å and half at 7.18 Å", "energy_meV_per_magnetic_atom": 30}]}, "structure": {"cell": {"a": 14.132, "b": 3.541, "c": 11.946, "beta": 117.19}, "sites": [["V", "4i", 0.1278, 0, 0.1957], ["O", "4i", 0.3875, 0, 0.8166], ["I", "4i", 0.1018, 0, 0.4004], ["I", "4i", 0.109, 0, 0.9517], ["Br", "4i", 0.3134, 0, 0.2873]], "relaxed_in": "r²SCAN+rVV10", "starting_structure": "a calculated one from the Open Quantum Materials Database"}, "ground_state": {"method": "r²SCAN+rVV10", "program": "dft", "energy_above_hull_meV_per_atom": 126}, "notes_on_the_results": {"notes": ["By their coarse meshes of k-points, the list's energies can be several meV off.", "The pairs that O bridges at over 140° are V–O–V at 3.54 Å (167°).", "This is the lowest state found from 18 collinear starts. The list's distances and energies, per V, are from rougher runs with fewer k-points, on the structure relaxed from parallel spins. With the two compared states relaxed and with the full k-points, the best other state lies 5.2 meV per V higher. The list leaves out further states, from +12.1 up.", "Its states at the Fermi level have no value with spin–orbit coupling, since the ground state and the further runs with it and without it don't all have the same net moment, which may or may not be the coupling's doing."]}}